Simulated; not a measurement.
{"formula": "UIClF", "space_group": "R3m", "property": "magnetic ground state among collinear orders", "method": {"name": "r²SCAN+rVV10", "program": "dft", "known_error": "On compounds of Ce, Yb and the actinides in our tests, it told rightly whether a magnet has a net moment or is an antiferromagnet in 29 of 41, and gave moments to 30 of 43 that have no magnetic order. Its competing phases and elements may have used any of our builds. Put on one zero, their energies agreed within 0.13 meV per atom in nine of ten, but about one magnetic run in fifty ended in another state."}, "notes": ["The moments are spins alone, and a site's is that within a sphere whose radius is about 0.4 of its atom's shortest bond.", "The values with spin–orbit coupling rest on a further run, with no atom moved and the spins started along c. All the others leave it out. A small change in an actinide's spin doesn't show that the coupling matters little.", "A partly filled 5f shell has several states in r²SCAN, and a calculation can end in one that is up to 0.1 eV per atom above the lowest, with another gap and another ranking of the magnetic orders.", "The moments on uranium are the spins alone, without the orbital moment, which opposes the spin and is usually as large or larger. The real moments on uranium, and their order, may be quite different, or they may vanish.", "r²SCAN puts the filled 5f levels of uranium too high and the empty ones too low, so the real gap may be much wider than r²SCAN's, as it was by 1.5 to 2 eV in our tests of three dioxides.", "With spin–orbit coupling a gap in r²SCAN+rVV10 is usually too narrow, so it needn't be nearer the real one than the gap without.", "The nearest spins form triangles, whose three spins can't all be opposed. So a non-collinear order, which this search leaves out, may be lower."], "caution": "Some of these results are doubtful; see the notes after them.", "structure": {"cell": {"a": 4.2, "c": 21.166}, "sites": [["U", "3a", 0, 0, 0], ["I", "3a", 0, 0, 0.4387], ["Cl", "3a", 0, 0, 0.2532], ["F", "3a", 0, 0, 0.6652]], "relaxed_in": "r²SCAN+rVV10", "starting_structure": "a calculated one from the Alexandria database"}, "values": {"magnetic_order": "antiferromagnetic", "kind_of_order_is_decided_in_this_method": true, "net_moment_μB_per_formula_unit": 0.0, "site_moments_μB": {"U": [2.51, -2.51]}, "with_spin_orbit": {"sizes_of_spin_moments_μB": {"U": 2.39}}, "without_it_on_the_same_k_points": {"sizes_of_spin_moments_μB": {"U": 2.51}}, "list_of_orders_from_another_structure_or_filling": [{"order": "the ground state's order (spins opposed in 2/3 of the U–U pairs at 4.19 Å, 1/3 at 7.26 Å and 1/3 at 7.47 Å)", "energy_meV_per_magnetic_atom": -394}, {"order": "spins opposed in 2/3 of the U–U pairs at 4.19 Å, 2/3 at 7.26 Å and 1/3 at 7.47 Å", "energy_meV_per_magnetic_atom": -393}, {"order": "spins opposed in 2/3 of the U–U pairs at 4.19 Å, 2/3 at 7.26 Å and 2/3 at 7.47 Å", "energy_meV_per_magnetic_atom": -393}, {"order": "parallel spins", "energy_meV_per_magnetic_atom": 0}]}, "ground_state": {"method": "r²SCAN+rVV10", "program": "dft", "energy_above_hull_meV_per_atom": 10}, "notes_on_the_results": {"notes": ["By their coarse meshes of k-points, the list's energies can be several meV off.", "Spins are opposed in 2/3 of the U–U pairs at 4.20 Å. The spins form (110) layers 2.1 Å apart, two up and two down.", "This is the lowest state found from 14 collinear starts. The list's distances and energies, per U, are from rougher runs with fewer k-points, on the structure to which parallel spins first relaxed. With the two compared states relaxed and with the full k-points, this state lies 3.0 meV per U below parallel spins. The list leaves out further states, from +1.1 up. In the list, the state at 0 is a metal.", "Parallel spins gain 393 meV per U on leaving the crystal's symmetry, under which the electrons share a degenerate level's orbitals equally. That comes from filling some of those orbitals rather than others, together with the distortion, and mostly from the filling if the atoms hardly move. The comparison of the orders allows for it.", "Spin–orbit coupling, which the search of orders leaves out, splits an f shell's levels by itself, so the real crystal may gain nothing by distorting.", "The list is from before parallel spins gained 393 meV per U, so its differences hold much of that gain, and aren't couplings of the spins."]}}